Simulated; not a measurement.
{"formula": "Ba8Ag2Zn", "space_group": "C2/m", "property": "magnetic ground state among collinear orders", "method": {"name": "r²SCAN", "program": "dft", "known_error": "On metals with no moment on V to Ni or in an f shell in our tests, it told rightly whether a magnet has a net moment or is an antiferromagnet in 4 of 7, gave moments to 7 of 18 that have no magnetic order, and made weak magnets' moments several times too large. Its competing phases and elements may have used any of our builds. Put on one zero, their energies agreed within 0.13 meV per atom in nine of ten, but about one magnetic run in fifty ended in another state."}, "notes": ["The moments are spins alone, and a site's is that within a sphere whose radius is about 0.4 of its atom's shortest bond.", "A label such as Ba2 counts that element's sites, in the structure's order.", "The polarisation is averaged over about 0.1 eV.", "r²SCAN can give a metal moments that are too large, or that the real one lacks, and can choose the wrong order."], "caution": "Some of these results are doubtful; see the notes after them.", "values": {"magnetic_order": "ferromagnetic", "kind_of_order_is_decided_in_this_method": true, "net_moment_μB_per_formula_unit": 0.68, "magnetisation_T": 0.016, "site_moments_μB": {"Ba2": 0.05, "Ba3": 0.05, "Ag": 0.04, "Zn": -0.21}, "spin_polarisation_at_fermi_level_percent": 19, "list_of_orders_from_another_structure_or_filling": [{"order": "parallel spins with another filling of the orbitals", "energy_meV_per_magnetic_atom": -11.4}, {"order": "parallel spins", "energy_meV_per_magnetic_atom": 0}, {"order": "spins opposed in all of the Zn–Zn pairs at 11.17 Å", "energy_meV_per_magnetic_atom": 27}, {"order": "no moments", "energy_meV_per_magnetic_atom": 91}]}, "structure": {"cell": {"a": 21.678, "b": 5.868, "c": 8.102, "beta": 102.96}, "sites": [["Ba", "4i", 0.0872, 0, 0.4258], ["Ba", "4i", 0.1643, 0, 0.974], ["Ba", "4i", 0.288, 0, 0.6649], ["Ba", "4i", 0.4596, 0, 0.1916], ["Ag", "4i", 0.3065, 0, 0.2607], ["Zn", "2a", 0, 0, 0]], "relaxed_in": "r²SCAN", "starting_structure": "a calculated one from the Alexandria database"}, "ground_state": {"method": "r²SCAN", "program": "dft", "energy_above_hull_meV_per_atom": 47}, "notes_on_the_results": {"notes": ["By their coarse meshes of k-points, the list's energies can be several meV off.", "The runs in the list of orders had another structure, spin state or filling of the orbitals than the ground state, so their energies don't measure the coupling of its spins.", "This is the lowest state found from eight collinear starts. The list's distances and energies, per Zn, are from rougher runs with fewer k-points, on the structure to which parallel spins first relaxed. The lowest of them is this state.", "Parallel spins gain 23 meV per Zn in another structure, to which an opposed start led. No other order was obtained there, so none is compared with it."]}}